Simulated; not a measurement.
{"formula": "EuGa2(SeO3)4", "space_group": "P2/m", "property": "relaxed structure and formation energy", "method": {"name": "r²SCAN", "program": "dft", "known_error": "On oxides and halides in our tests, it missed measured formation enthalpies by 0.07 eV per atom and volumes by 1% on average. Its competing phases and elements may have used any of our builds. Put on one zero, their energies agreed within 0.13 meV per atom in nine of ten, but about one magnetic run in fifty ended in another state."}, "notes": ["A learned potential took the relaxation's first steps, and DFT finished it. No distortion of lower symmetry was looked for, except any that an order of spins or orbitals brings, so the crystal may be unstable against one.", "The hull is built from a list of measured and predicted phases of these elements, in the same method. Most of those were relaxed by a learned potential and then loosely by DFT, which in a few left the potential's cell as it was.", "A label such as Ga1 counts that element's sites, in the structure's order.", "Our list of phases has no other structure of this formula, so none was compared.", "r²SCAN can make the volume of a compound of divalent Eu 5% too small.", "r²SCAN can choose the wrong magnetic order, or give one to a crystal that really has none."], "caution": "Some of these results are doubtful; see the notes after them.", "structure": {"cell": {"a": 7.021, "b": 5.319, "c": 7.098, "beta": 91.49}, "sites": [["Eu", "1a", 0, 0, 0], ["Ga", "1c", 0, 0, 0.5], ["Ga", "1e", 0.5, 0.5, 0], ["Se", "2m", 0.4139, 0, 0.7785], ["Se", "2n", 0.2081, 0.5, 0.3946], ["O", "2m", 0.2704, 0, 0.5844], ["O", "2n", 0.3983, 0.5, 0.2564], ["O", "4o", 0.0708, 0.2536, 0.3077], ["O", "4o", 0.3176, 0.2373, 0.9131]], "relaxed_in": "r²SCAN", "before_relaxation": {"source": "a guess, made by putting other elements into another crystal's structure, and relaxing or resizing it with learned potentials", "space_group": "P2/m", "cell": {"a": 6.991, "b": 5.317, "c": 7.069, "beta": 91.5}, "sites": [["Eu", "1a", 0, 0, 0], ["Ga", "1c", 0, 0, 0.5], ["Ga", "1e", 0.5, 0.5, 0], ["Se", "2m", 0.4133, 0, 0.7787], ["Se", "2n", 0.2082, 0.5, 0.3936], ["O", "2m", 0.2706, 0, 0.5819], ["O", "2n", 0.4044, 0.5, 0.2602], ["O", "4o", 0.0713, 0.2528, 0.3035], ["O", "4o", 0.314, 0.2362, 0.9156]]}}, "values": {"formation_energy_eV_per_atom": -1.457, "energy_above_hull_meV_per_atom": 15, "cohesive_energy_eV_per_atom": 4.2, "band_gap_eV": 0.34, "gap_is_direct": false, "least_direct_gap_eV": 0.38, "density_g_per_cm3": 5.01, "volume_Å3_per_atom": 13.95, "magnetic_order": "ferromagnetic", "kind_of_order_is_decided_in_this_method": false, "net_moment_μB_per_formula_unit": 7.0, "dimensions_of_bonding": 3, "is_polar": false, "nearest_neighbours_Å": {"Se–O": 1.68, "Ga–O": 1.97, "Eu–O": 2.6}, "neighbours": {"Eu": "8 O (4 at 2.60 and 4 at 2.65 Å) [distorted EuO₈ cube]", "Ga1 and Ga2": "6 O at 1.97 to 1.99 Å [GaO₆ octahedron, angles 85 to 95°]", "Se1 and Se2": "3 O at 1.68 to 1.73 Å [SeO₃ trigonal pyramid]", "O1 and O2": "1 Se at 1.68 to 1.69 Å and 1 Ga at 1.97 to 1.98 Å (Se–O–Ga 143 to 148°)", "O3 and O4": "1 Se at 1.73 Å, 1 Ga at 1.98 to 1.99 Å (Se–O–Ga 115°) and 1 Eu at 2.60 to 2.65 Å"}, "shortest_distances_of_other_pairs_Å": {"Eu–Ga": 3.55}, "lowest_mixture_of_other_formulas": [{"formula": "Ga2(SeO3)3", "space_group": "P6_3/m", "share_of_atoms": 0.553, "formation_energy_eV_per_atom": -1.233, "structure_is_by_analogy": true}, {"formula": "Eu2(SeO3)3", "space_group": "P-1", "share_of_atoms": 0.368, "formation_energy_eV_per_atom": -1.774, "structure_is_by_analogy": true}, {"formula": "Ga2O3", "space_group": "C2/m", "share_of_atoms": 0.066, "formation_energy_eV_per_atom": -2.087, "structure_is_from": "the Materials Project"}, {"formula": "Se", "share_of_atoms": 0.013}], "energy_above_that_mixture_meV_per_atom": 15}, "notes_on_the_results": {"notes": ["The lowest orders that were compared lie within 1 meV per magnetic atom of each other, so in this method the crystal would order only below about 10 K, if at all, unless other pairs of spins couple more strongly.", "Through its 8 O, Eu shares edges with 2 Ga and 2 Se, and corners with 4 Ga and 4 Se. Through its 6 O, Ga1 shares edges with 2 Eu, and corners with 6 Se. Through its 6 O, Ga2 shares corners with 4 Eu and 6 Se. Through its 3 O, Se1 shares an edge with 1 Eu, and corners with 3 Ga. Through its 3 O, Se2 shares corners with 2 Eu and 3 Ga.", "The formation energy is relative to distorted bcc Eu (antiferromagnetic in r²SCAN), α-Ga, trigonal Se and O₂ molecules.", "The relaxed crystal is itself among the listed phases, one built by analogy with a form of SrFe₂Se₄O₁₂.", "The magnetic order is undecided, since the lowest states are too close to rank with confidence.", "The gap depends on the order: in r²SCAN and on the same k-points, another state, with opposed spins and no net moment, has a gap that is 0.06 eV wider.", "The band gap is indirect, from the zone-boundary point k = (0.5, 0, −0.5) to Γ. Both edges of the gap belong to the majority spin. The least direct gap within one spin lies at Γ. r²SCAN puts europium's filled 4f states too high, so the real gap may be much wider than r²SCAN's. Here k is in the reciprocal axes of the conventional cell."]}, "run_times": {"relaxation_and_ground_state": ["The learned potential PET-OMat, first guess at the structure, which DFT may not use (19 atoms): 12 s on 4 vCPUs (AMD EPYC).", "r²SCAN single point (19 atoms, 48 k-points, spin-polarised): 32 s on 4 vCPUs (Intel Xeon).", "r²SCAN single point, 13 runs (spin-polarised): from 9 s (38 atoms, 32 k-points, light settings) to 41 s (38 atoms, 80 k-points) on 16 vCPUs, summing to 4.8 min.", "r²SCAN relaxation (19 atoms, 72 k-points, spin-polarised, 8 steps): 27 s on 16 vCPUs (Intel Xeon).", "r²SCAN single point with band energies, 2 runs (19 atoms, 160 k-points, spin-polarised): 16 s (bands at 15 k-points) and 86 s (bands at 134 k-points) on 16 vCPUs.", "Together these used 1.9 vCPU-hours."]}}